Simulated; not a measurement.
{"series": "The resistivity of foreign atoms between the sites of Al3Zr (L12)", "what_changes": "the foreign element", "about": "These values are gathered from the members' own records, and the series may have further members that aren't given here. A pair of members is compared in the methods that have both. The methods disagree on it if two put it in opposite orders, each by more than any stated margin, and it's otherwise too close to tell if one is within that margin. Signs are counted likewise. A percentage is null where the mean size is within the margin. Agreement between methods doesn't show that they're right.", "quantities": [{"quantity": "the added resistivity in the dilute limit, in µΩ·cm per at.%, as a mean over directions", "methods_and_checks": ["The cold residual resistivity of a lone relaxed defect, by plane-wave PAW DFT, with no spin–orbit coupling. This method passed its lab check on elemental metals. The main method differed from the measured residual resistivities of 67 solutes and vacancies, in 12 elemental metals, by 30% on average, where our limit for passing is 35%. The 6 vacancies were off by a factor of 1.6 on average (5 too high), and the 12 solutes in cobalt by a factor of 1.6 on average (11 too low). The worst was a magnetic solute, too low by a factor of 4.9 in r²SCAN, but within a quarter in three other functionals. The main method differed from 6 less certain values, among them Ru's only two, by a factor of 2.3 on average. We found no measurement for Rh, Ir or a compound."], "members": [{"member": "C", "r²SCAN": 10.4, "PBEsol": 10.1, "RPBE": 10.0, "LAK": 10.3}, {"member": "N", "r²SCAN": 9.7, "PBEsol": 9.52, "RPBE": 9.44, "LAK": 9.52}, {"member": "O", "r²SCAN": 10.6, "PBEsol": 10.3, "RPBE": 10.3, "LAK": 10.6}, {"member": "Cl", "r²SCAN": 16.4, "PBEsol": 15.7, "RPBE": 15.7, "LAK": 16.7}], "agreement": {"margin": 0.1, "all methods": {"on_each_member's_sign": {"agree": 4, "disagree": 0}, "on_each_pair's_order": {"agree": 6, "disagree": 0}}, "PBEsol against r²SCAN": {"on_each_member's_sign": {"agree": 4, "disagree": 0}, "on_each_pair's_order": {"agree": 6, "disagree": 0}, "mean_difference": -0.37, "mean_absolute_difference_as_percent_of_the_mean_size": 3.1, "mean_absolute_difference_in_changes_between_members_as_percent_of_their_mean_size": 7.7}, "RPBE against r²SCAN": {"on_each_member's_sign": {"agree": 4, "disagree": 0}, "on_each_pair's_order": {"agree": 6, "disagree": 0}, "mean_difference": -0.415, "mean_absolute_difference_as_percent_of_the_mean_size": 3.5, "mean_absolute_difference_in_changes_between_members_as_percent_of_their_mean_size": 7.0}, "LAK against r²SCAN": {"on_each_member's_sign": {"agree": 4, "disagree": 0}, "on_each_pair's_order": {"agree": 6, "disagree": 0}, "mean_difference": 0.005, "mean_absolute_difference_as_percent_of_the_mean_size": 1.2, "mean_absolute_difference_in_changes_between_members_as_percent_of_their_mean_size": 7.6}}}]}